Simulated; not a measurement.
{"formula": "CdO", "space_group": "Fm-3m", "property": "point defect", "of": {"defect": "Li on Cd's site"}, "method": {"name": "r²SCAN supercell at one k-point, searched from several starting structures in PBEsol, relaxed in VASP, given its energies by single points in our DFT code, corrected for its size, and set against HSE06's band edges, with VASP's changes of energy in a larger supercell of 128 atoms", "program": "VASP 6.6.1 for the supercells' structures, with our DFT code for their energies, our DFT code for the band edges and the permittivity, and pydefect 0.10.1 for the correction", "known_error": "Twenty-four acceptors' levels were 0.26 eV from measured ones on average, and mostly too deep; formation energies were 0.5 eV off for Schottky and Frenkel pairs, nearly all in halides, and a like calculation of neutral oxygen vacancies was 0.8 eV off; those tests had no larger supercell and no host whose gap r²SCAN closes. All those tests but the oxygen vacancies' had VASP's energies for the supercells, and not our DFT code's. The cells weren't relaxed again in our DFT code, which would usually change the energies only slightly."}, "notes": ["O₂ is taken as no richer than at 1000 K and 1 bar, and all else is at 0 K.", "The remaining notes are on the crystal's structure and ground state.", "The gap of an oxide of Zn, Cd, In or tetravalent Sn in r²SCAN is often half the real one."], "caution": "Some of these results are doubtful; see the notes after them.", "values": {"host_band_gap_eV": 0.9, "stable_charges": [1, -1], "further_charges_may_be_stable": true, "transition_levels": [{"charges": "+1/-1", "above_valence_band_eV": 0.11, "below_conduction_band_eV": 0.79}], "formation_energy_with_fermi_level_at_valence_band_top_eV": {"+1": 1.81, "-1": 2.04}, "formation_energy_with_fermi_level_in_mid_gap_eV": 1.59, "growth_for_these_energies": {"favours_the_defect": "most", "chemical_potentials_from_elements_at_0_K_eV": {"Li": -2.43, "Cd": -1.41}, "in_equilibrium_with": ["O₂ gas at 1000 K and 1 bar", "solid Li₂CdO₂ from OQMD"]}}, "structure": {"cell": {"a": 4.706}, "sites": [["Cd", "4a", 0, 0, 0], ["O", "4b", 0.5, 0.5, 0.5]], "relaxed_in": "r²SCAN", "starting_structure": "a measured one from the Crystallography Open Database"}, "ground_state": {"method": "r²SCAN", "program": "our DFT code", "energy_above_hull_meV_per_atom": 0, "magnetic_order": "none"}, "notes_on_the_results": {"notes": ["Charges from +1 to −1 were calculated, in a supercell of 54 atoms whose images lie 10.0 Å apart. There, at one mean-value k-point, away from Γ, VASP relaxed ten defect structures with PBEsol, and then, with r²SCAN, the best at each charge that the defect held. A relaxation stops, often at its first step in the second functional, once it is predicted to gain under 4 meV more in the first or 8 meV in the second, and that gain is counted. One that runs out of steps may have up to 50 meV left. The size correction (after Kumagai and Oba) uses a static permittivity of 17.4. That permittivity may not be converged.", "Aligned by the mean electrostatic potential, HSE06's valence-band top lies 0.71 eV below r²SCAN's, and its conduction-band bottom 0.13 eV above r²SCAN's, whose gap is 0.06 eV with the supercell's settings. Unless it is said below, a deep level stays put while those edges move, so its depth changes by that edge's shift.", "The formation energies and levels are from single points in our DFT code with r²SCAN, at the same k-point, on the structures that VASP relaxed: the perfect cell's and the defect's at charges of +1 and −1. The elements' energies are our DFT code's too, as the chemical potentials are. The structures, the spins, the orbitals that decide which states count and the changes in the larger supercell are VASP's. So are r²SCAN's own gap and band edges above.", "With r²SCAN, VASP also relaxed the states that are stable or nearly so in a larger supercell, of 128 atoms whose images lie 13.3 Å apart, and corrected them likewise. That changed their energies by +0.04 eV at +1 and 0.00 eV at −1. The results include those changes, while the structures and any other state's energy are the first cell's. Counting from the valence-band top, the first cell alone gave (+1/−1) at 0.13 eV.", "The level (+1/−1) takes more than one electron at once, but there the charge 0 lies 0.06 eV higher by a hydrogen-like estimate, so near that a negative U isn't shown.", "At a charge of −1, it has 6 O at 2.33 to 2.40 Å, where Cd had 6 O at 2.35 Å. At a charge of +1, it has 5 O at 1.97 to 2.52 Å, where Cd had 6 O at 2.35 Å (of which 1 O is now 2.61 Å away), and lies 0.4 Å off the site, and 2 O atoms have moved 0.9 Å towards the defect's site, and two O have formed a bond of 1.57 Å.", "The level (+1/−1) lies inside r²SCAN's own valence band, and would leave the gap if it moved with that edge to HSE06's. The level (+1/−1) lies so near the valence-band top that the charge +1 may not be stable. This Li has no valence electron left to give once the defect's charge is −1, so at +1 the further holes are on the host's atoms. Only the nearest neighbours are listed, so longer bonds may be left out.", "The remaining notes are on the crystal's structure and ground state.", "Learned potentials relaxed some other structures of this formula and put them higher, and DFT didn't calculate them, so one may still be lower."]}, "run_times": {"this_property": ["Our DFT code, r²SCAN single point, 5 runs: from 4 s (2 atoms, 7×7×7 k-mesh) to 17 s (54 atoms, 1 k-point, charged cell) on 4 vCPUs, summing to 44 s.", "Our DFT code, r²SCAN single point with band energies, 3 runs (2 atoms): from 6 s (10×10×10 k-mesh, bands at 5 k-points) to 7 s (10×10×10 k-mesh, bands at 146 k-points) on 4 vCPUs (Intel Xeon), summing to 19 s.", "Our DFT code, HSE06 single point (2 atoms, 8×8×8 k-mesh): 4 s on 16 vCPUs (AMD EPYC).", "Our DFT code, r²SCAN DFPT Γ-point phonons, permittivity and Born charges with their ground state (2 atoms, 10×10×10 k-mesh, further k-points of its own for the field's response): 27 s on 4 vCPUs (Intel Xeon).", "pydefect, finite-size charge corrections, 12 runs: 2 to 3 s each on 4 vCPUs, summing to 31 s.", "Its runs, timed or not, include those on the perfect crystal, and any on an element, but not those behind its hull of competing phases."]}}